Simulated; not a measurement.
{"formula": "Sn2Ta2O7", "space_group": "Fd-3m", "property": "relaxed structure and ground state", "method": {"name": "r²SCAN+D4", "program": "dft", "in_general": "The crystal is relaxed with density functional theory in a plane-wave PAW code, using r²SCAN+D4, with spin. That is r²SCAN, a meta-GGA functional, with the D4 correction for dispersion forces. DFT starts from a learned potential's guess (PET-MAD or PET-OMat) where that lies near the starting structure, and from the starting structure too where the guess goes far. A few collinear magnetic orders are tried wherever a moment survives, and the relaxation keeps the starting symmetry unless such an order lowers it. All this is at 0 K, for perfectly ordered crystals, without zero-point energy, spin–orbit coupling or a Hubbard U. D4 adds an attraction between pairs of atoms, whose strength goes by their elements, their numbers of neighbours and their estimated charges, and a term for triples. For many elements the pairs' strength can change abruptly with the number of neighbours, which put steps of up to 40 meV per atom in the energies of their measured crystals as we scaled the cells. Such steps turned up with Be, Na, Mg, K, Ca, Cr, Mn, Fe, Co, Ni, Rb, Sr, Tc, Ru, Pd, In, Sn, Cs, Ba, Eu, Re, Os, Tl and Pb, though seldom with some of them. Smaller ones, of up to about 7 meV per atom, also turned up with some of the other elements, most often Mo and W."}, "notes": ["The dispersion term of r²SCAN+D4 can change abruptly with an atom's number of neighbours. As we scaled measured crystals' cells, this put steps of up to 7 meV per atom in the energies of some with Sn. We didn't check this crystal or its elements' references for such a step. One could make its cell and energy wrong."], "structure": {"origin_choice": 2, "cell": {"a": 10.614}, "sites": [["Sn", "16c", 0, 0, 0], ["Ta", "16d", 0.5, 0.5, 0.5], ["O", "8a", 0.125, 0.125, 0.125], ["O", "48f", 0.4375, 0.125, 0.125]], "relaxed_in": "r²SCAN+D4", "starting_structure": "a calculated one from the Materials Project", "before_relaxation": {"space_group": "Fd-3m", "origin_choice": 2, "cell": {"a": 10.729}, "sites": [["Sn", "16c", 0, 0, 0], ["Ta", "16d", 0.5, 0.5, 0.5], ["O", "8a", 0.125, 0.125, 0.125], ["O", "48f", 0.438, 0.125, 0.125]]}}, "values": {"volume_Å3_per_atom": 13.59, "density_g_per_cm3": 7.9, "formation_energy_eV_per_atom": -2.406, "band_gap_eV": 1.64, "least_direct_gap_eV": 1.79, "magnetic_order": "none"}, "notes_on_the_results": {"notes": ["Relaxed Sn₂Ta₂O₇: space group Fd-3m, 22 atoms in the primitive cell, 13.59 Å³ per atom, 7.90 g/cm³", "Neighbours: Sn has 8 O (2 at 2.30 and 6 at 2.74 Å, the nearest two 180° apart). Ta has 6 O at 1.99 Å [TaO₆ octahedron]. O1 has 4 Sn at 2.30 Å. O2 has 2 Ta at 1.99 Å (141° apart) and 2 Sn at 2.74 Å. The shortest Sn–Sn distance is 3.75 Å, Sn–Ta 3.75 Å and Ta–Ta 3.75 Å.", "Formation energy: −2.406 eV per atom, from grey Sn (space group Fd-3m), bcc Ta (space group Im-3m) and O₂ molecules.", "Magnetism: no moments survive from a start with parallel spins.", "Band gap (r²SCAN+D4): 1.64 eV, indirect, from L to Γ. The least direct gap is 1.79 eV, at L."]}, "run_times": {"this_calculation": ["r²SCAN+D4 single point, 2 runs (22 atoms): 7 s (5×5×5 k-mesh) and 14 s (3×3×3 k-mesh, spin-polarised) on 4 vCPUs.", "r²SCAN+D4 relaxation (22 atoms, 3×3×3 k-mesh, 5 steps): 7 s on 4 vCPUs (AMD EPYC).", "r²SCAN+D4 single point with band energies, 2 runs (22 atoms, 3×3×3 k-mesh): 8 s (bands at 21 k-points) and 13 s (bands at 8 k-points) on 4 vCPUs.", "Together these used 3.3 vCPU-minutes."]}}